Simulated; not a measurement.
{"series": "Loss of CO from FeCp(CO)2Z as a neutral molecule, in the gas", "what_changes": "the ligand Z, which stays", "about": "These values are gathered from the members' own records, and the series may have further members that aren't given here. A pair of members is compared in the methods that have both. The methods disagree on it if two put it in opposite orders, each by more than any stated margin, and it's otherwise too close to tell if one is within that margin. Signs are counted likewise. A percentage is null where the mean size is within the margin. Agreement between methods doesn't show that they're right.", "quantities": [{"quantity": "the reaction's enthalpy at 298 K, in kJ/mol", "methods_and_checks": ["Single points, in Gaussian bases, on PBE0-D3(BJ) structures, with shared vibrational and spin–orbit terms. CCSD(T) is in a triple-zeta basis, with MP2's correction to quadruple zeta. A member may never have been made. The check that follows covers only the members that are marked as within it. On 25 measured binding enthalpies of neutral ligands (mostly CO on transition metals, and amines and ethers on group 13), ωB97M-V is off by a mean of 13 kJ/mol (12%), and misses the marks that were set beforehand."], "members": [{"member": "FeCpH(CO)2 (Z = H)", "note": "It's within the check. ωB97M-V's reaction energy is 59 kJ/mol below CCSD(T)'s 220 (both electronic), so the main value is unsure. CCSD(T) is unsure for FeCpH(CO)2, whose T1 diagnostic is 0.051. CCSD(T) is unsure for FeCpH(CO), whose T1 diagnostic is 0.050. Its own record has more doubts.", "ωB97M-V": 148.1, "PBE0-D3(BJ)": 170.9, "r²SCAN-D4": 223.9, "ωB97M(2)": 322.2, "CCSD(T)": 207.0}, {"member": "FeCpMe(CO)2 (Z = Me)", "note": "It's within the check. ωB97M-V's reaction energy is 60 kJ/mol below CCSD(T)'s 184 (both electronic), so the main value is unsure. CCSD(T) is unsure for FeCpMe(CO)2, whose T1 diagnostic is 0.051. CCSD(T) is unsure for FeCpMe(CO), whose T1 diagnostic is 0.047. Its own record has more doubts.", "ωB97M-V": 110.9, "PBE0-D3(BJ)": 130.7, "r²SCAN-D4": 182.3, "ωB97M(2)": 282.5, "CCSD(T)": 171.1}, {"member": "FeCpEt(CO)2 (Z = Et)", "note": "It's within the check. The methods disagree on the spin of FeCpEt(CO): the triplet is lower in PBE0-D3(BJ). Every value is for the singlet. CCSD(T) is unsure for FeCpEt(CO)2, whose T1 diagnostic is 0.049. CCSD(T) is unsure for FeCpEt(CO), whose T1 diagnostic is 0.052.", "ωB97M-V": 111.0, "PBE0-D3(BJ)": 137.5, "r²SCAN-D4": 159.6, "ωB97M(2)": 156.7, "CCSD(T)": 124.4}, {"member": "FeCp(SiH3)(CO)2 (Z = SiH3, silyl)", "note": "It's within the check. ωB97M-V's reaction energy is 56 kJ/mol below CCSD(T)'s 231 (both electronic), so the main value is unsure. The methods disagree on the spin of FeCp(SiH3)(CO): the broken-symmetry singlet (a mixture of spins, with ⟨S²⟩ = 0.71 in ωB97M-V) is lower in ωB97M(2). Every value is for the triplet. CCSD(T) is unsure for FeCp(SiH3)(CO)2, whose T1 diagnostic is 0.051. CCSD(T) is unsure for FeCp(SiH3)(CO), whose T1 diagnostic is 0.052. Its own record has more doubts.", "ωB97M-V": 164.0, "PBE0-D3(BJ)": 183.6, "r²SCAN-D4": 234.1, "ωB97M(2)": 352.9, "CCSD(T)": 219.9}, {"member": "FeCpCl(CO)2 (Z = Cl)", "note": "It's within the check. ωB97M-V's reaction energy is 54 kJ/mol below CCSD(T)'s 144 (both electronic), so the main value is unsure. In ωB97M-V the quintet of FeCpCl(CO) is only 6 kJ/mol higher, which is too little to be sure of its spin. The methods disagree on the spin of FeCpCl(CO): the broken-symmetry singlet (a mixture of spins, with ⟨S²⟩ = 0.67 in ωB97M-V) is lower in ωB97M(2). Every value is for the triplet. CCSD(T) is unsure for FeCpCl(CO)2, whose T1 diagnostic is 0.049. CCSD(T) is unsure for FeCpCl(CO), whose T1 diagnostic is 0.043. Its own record has more doubts.", "ωB97M-V": 80.2, "PBE0-D3(BJ)": 95.9, "r²SCAN-D4": 145.3, "ωB97M(2)": 224.4, "CCSD(T)": 134.1}, {"member": "FeCpI(CO)2 (Z = I)", "note": "It's within the check. ωB97M-V's reaction energy is 59 kJ/mol below CCSD(T)'s 163 (both electronic), so the main value is unsure. In ωB97M-V the quintet of FeCpI(CO) is only 16 kJ/mol higher, which is too little to be sure of its spin. The methods disagree on the spin of FeCpI(CO): the broken-symmetry singlet (a mixture of spins, with ⟨S²⟩ = 0.69 in ωB97M-V) is lower in ωB97M(2). Every value is for the triplet. CCSD(T) is unsure for FeCpI(CO)2, whose T1 diagnostic is 0.049. CCSD(T) is unsure for FeCpI(CO), whose T1 diagnostic is 0.043. Its own record has more doubts.", "ωB97M-V": 93.8, "PBE0-D3(BJ)": 113.1, "r²SCAN-D4": 161.9, "ωB97M(2)": 253.1, "CCSD(T)": 152.9}], "agreement": {"margin": 4.0, "all methods": {"on_each_member's_sign": {"agree": 6, "disagree": 0}, "on_each_pair's_order": {"agree": 12, "disagree": 3}}, "PBE0-D3(BJ) against ωB97M-V": {"on_each_member's_sign": {"agree": 6, "disagree": 0}, "on_each_pair's_order": {"agree": 14, "disagree": 0, "too_close_to_tell": 1}, "mean_difference": 20.6, "mean_absolute_difference_as_percent_of_the_mean_size": 17.5, "mean_absolute_difference_in_changes_between_members_as_percent_of_their_mean_size": 11.1}, "r²SCAN-D4 against ωB97M-V": {"on_each_member's_sign": {"agree": 6, "disagree": 0}, "on_each_pair's_order": {"agree": 13, "disagree": 0, "too_close_to_tell": 2}, "mean_difference": 66.5, "mean_absolute_difference_as_percent_of_the_mean_size": 56.4, "mean_absolute_difference_in_changes_between_members_as_percent_of_their_mean_size": 27.0}, "ωB97M(2) against ωB97M-V": {"on_each_member's_sign": {"agree": 6, "disagree": 0}, "on_each_pair's_order": {"agree": 12, "disagree": 2, "too_close_to_tell": 1}, "mean_difference": 147.0, "mean_absolute_difference_as_percent_of_the_mean_size": 124.8, "mean_absolute_difference_in_changes_between_members_as_percent_of_their_mean_size": 140.5}, "CCSD(T) against ωB97M-V": {"on_each_member's_sign": {"agree": 6, "disagree": 0}, "on_each_pair's_order": {"agree": 12, "disagree": 2, "too_close_to_tell": 1}, "mean_difference": 50.2, "mean_absolute_difference_as_percent_of_the_mean_size": 42.6, "mean_absolute_difference_in_changes_between_members_as_percent_of_their_mean_size": 43.4}}}, {"quantity": "the length of the bond that breaks, in Å", "methods_and_checks": ["Relaxed in PBE0-D3(BJ), in the DFT code. On 33 measured gas-phase bond lengths, PBE0-D3(BJ) is off by a mean of 0.009 Å (0.5%), and passes the marks that were set beforehand."], "members": [{"member": "FeCpH(CO)2 (Z = H)", "PBE0-D3(BJ)": 1.738}, {"member": "FeCpMe(CO)2 (Z = Me)", "PBE0-D3(BJ)": 1.739}, {"member": "FeCpEt(CO)2 (Z = Et)", "PBE0-D3(BJ)": 1.738}, {"member": "FeCp(SiH3)(CO)2 (Z = SiH3, silyl)", "PBE0-D3(BJ)": 1.738}, {"member": "FeCpCl(CO)2 (Z = Cl)", "PBE0-D3(BJ)": 1.768}, {"member": "FeCpI(CO)2 (Z = I)", "PBE0-D3(BJ)": 1.763}]}]}